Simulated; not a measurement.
{"formula": "Mg5Ag4Al4", "space_group": "I4/m", "property": "plasma frequency and Fermi velocity", "method": {"name": "r²SCAN", "program": "The DFT code and BoltzTraP2 26.3.1", "known_error": "In our tests on 28 metals, its plasma frequencies missed the measured ones by 13% in the median and were mostly too high, most of all in the magnets Fe and FeSn, at 1.7 and 2.6 times the measured."}, "notes": ["BoltzTraP2 interpolated the bands from 2639 irreducible k-points. The sums over the Fermi surface are at 300 K, without spin–orbit coupling. The plasma frequency is Drude's, unscreened. All electrons are taken to have one mean free path λ, which isn't calculated. Correlations that make electrons heavier are left out."], "values": {"plasma_frequency_eV": 5.69, "rms_fermi_velocity_1e5_m_per_s": 8.67, "resistivity_times_mean_free_path_1e-16_ohm_m2": 14.1, "lowest_plasma_frequency_eV": 5.2, "highest_plasma_frequency_eV": 6.57, "resistivity_times_mean_free_path_along_best_axis_1e-16_ohm_m2": 11.0, "resistivity_times_mean_free_path_along_worst_axis_1e-16_ohm_m2": 16.5}, "structure": {"cell": {"a": 11.119, "c": 3.953}, "sites": [["Mg", "2a", 0, 0, 0], ["Mg", "8h", 0.2934, 0.3654, 0], ["Ag", "8h", 0.0553, 0.2394, 0], ["Al", "8h", 0.1022, 0.5769, 0]], "relaxed_in": "r²SCAN", "starting_structure": "a calculated one from the Alexandria database"}, "ground_state": {"method": "r²SCAN", "program": "dft", "energy_above_hull_meV_per_atom": 76, "magnetic_order": "none"}, "notes_on_the_results": {"notes": ["The plasma frequency is 5.20 eV in the ab plane and 6.57 along c, with a root mean square of 5.69. On their own k-mesh, these sums have 0.31 states per eV and atom at the Fermi level.", "The resistivity times λ is 16.5 × 10⁻¹⁶ Ω m² in the ab plane and 11.0 along c, with a harmonic mean of 14.1."]}, "run_times": {"this_property": ["r²SCAN single point with band energies, 11 runs (13 atoms, 180 k-points): from 7 s (bands at 53 k-points) to 26 s (bands at 880 k-points) on 16 vCPUs (AMD EPYC), summing to 3.2 min.", "BoltzTraP2, band interpolation and Boltzmann transport, 5 runs (13 atoms, 8 bands): from 12 s (53 irreducible k-points) to 62 s (2,639 irreducible k-points) on 4 vCPUs (AMD EPYC), summing to 2.0 min.", "Together these used 59 vCPU-minutes."]}}